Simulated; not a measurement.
{"property": "core-level binding energies and their shifts (XPS)", "surface": "Si(100)-(2×1), with one Cl on each dimer atom", "species": "NF3 (nitrogen trifluoride), after a reaction on the surface. It is split into N (bonded to the surface's Si) and 3 × F (bonded to the surface's Si). Within the adsorbate 3 F–N bonds opened. Within the slab 2 Si–Si bonds opened.", "structure_from": "r²SCAN+rVV10 in our DFT code relaxed it, after a search with a learned potential. That search was for the whole adsorbate and met this product on the way, so other products may lie lower, and the barrier to it wasn't calculated. In that functional it lies at -9.54 eV from the clean slab and the free adsorbate.", "series": ["Core levels of the products of the adsorption of fluorinating gases on Si(100)-(2×1), with one Cl on each dimer atom, changing the gas", "Core levels of the products of the adsorption of the compounds MF3 on Si(100)-(2×1), with one Cl on each dimer atom, changing the central atom M", "Core levels of the products of the adsorption of NF3 on the Cl-ended (100) faces of Si and Ge, changing the share of Ge", "Core levels of the products of the adsorption of NF3 on Si(100), changing how the surface is ended"], "slab": "The slab was cut from the bulk crystal, with 7 atomic layers and an H-capped back. The lowest 2 layers and their H are held. Here its cell has 56 Si, 16 H, 8 Cl, N and 3 F in all, on 1.18 nm², which makes 0.85 of the added species per nm².", "definition": "A binding energy is the energy that takes one electron out of that atom's core shell, with the other electrons relaxed and the nuclei held, as in the main line of an X-ray photoelectron spectrum (XPS). It counts from the clean face's vacuum level, with the substrate's own lines held where they are on the clean face, as spectra are aligned in practice. A measured spectrum counts from the sample's Fermi level, and so lies several eV lower, so it's the distances between the lines here, the substrate's included, that compare with one. A shift is this line less the other, so that a positive one is a higher binding energy. Its initial-state part is the change in the depth of the shell's Kohn–Sham level without a hole, and its final-state part is the rest, which is negative where the hole is better screened. Satellites, multiplets and vibrations are left out.", "method": "Plane-wave PAW DFT in VASP 6.6.1, in r²SCAN, HSE06 and PBEsol, all on that one structure, with a cutoff of 450 eV, real-space projectors, Gaussian smearing of 0.05 eV, a shifted 2×2 mesh, and the Coulomb kernel cut off across the vacuum. The PAW files are Si_GW, H, Cl_GW, N_GW and F. Each energy is the difference of two self-consistent total energies, with and without the hole (ΔSCF). The hole is spherical and has no spin, and the rest of the core is frozen. The runs have no spin. The electron leaves the slab. Our own classical correction turns the thin slab, with a hole in every cell, into a thick solid with one hole. It treats the hole as a charge in a layered dielectric (after Komsa and Pasquarello, Phys. Rev. Lett. 110, 095505, 2013), whose permittivity is the slab's own answer to a field in r²SCAN. With a hole the bands' fillings are held, with few or no empty bands, so VASP's warnings of too few bands and of their order are expected. The energy is minimised until a step gains under 3 meV, or for at most 16 steps (twice, if those still gain over 30), in PBEsol from the ground state's orbitals, and then in each other functional from the last one's. That aims at the state which grows out of the ground state, though where the hole pulls an empty level down, electrons can drift into it. HSE06 took one point of that mesh, plus r²SCAN's change from there to the whole mesh. Charges are Bader's, from critic2, and count the hole's own. They're only a rough guide to a shift, since a hole makes its atom's basin swell, and the border between two atoms of one element moves easily. So a species' gain of Bader electrons overstates what the hole draws from the slab, most of all where its atom is bonded to the surface. A bond here is a distance within about 0.4 Å of the sum of two covalent radii.", "scale": "The calculation gives only differences, so each functional is made to match one measured line of each element, which no shift depends on: F 1s at 694.31 eV in HF gas (as given by Beach, 1985); N 1s at 405.52 eV in NH3 gas (as given by Jana and Herbert, 2023); Si 2p3/2 at 107.1 eV in SiH4 gas (our estimate from the 107.3 eV that Ozaki et al., 2016 give for Si 2p, which we take for the doublet's centre).", "known_errors": "Our lab check was on bare and ended faces of Si, Ge, diamond and SiC, small organic molecules on Si and Ge, and bare III–V faces. r²SCAN missed 31 measured shifts between two lines of one element in one sample by 0.12 eV on average, or 25% of their mean size (HSE06 by 0.12 eV and PBEsol by 0.14 eV), and by 0.6 at most, and had the right sign in 24 of the 25 of 0.2 eV or more. It missed 6 distances between lines of unlike elements by 0.17 eV on average, or 0.06% (HSE06 by 0.16 eV and PBEsol by 0.24 eV), and by 0.3 at most. In a change of those from one species or surface to another it missed by 0.23 eV, or 25% of the changes' mean size. That met our own marks. On the molecules by which we chose the PAW files, r²SCAN's shifts differed on average from those of all-electron PySCF, whose whole core relaxes, by 0.03 eV for F (3%; 8 molecules; 0.01 eV in the final-state part alone), 0.04 eV for N (1%; 8 molecules; 0.02 eV in the final-state part alone) and 0.18 eV for Si (7%; 6 molecules; 0.11 eV in the final-state part alone). In tests on a few insulators and semiconductors, a line moved by 0.03 eV on average and 0.16 at most with the holes twice as far apart, at the same coverage (21 holes, in PBEsol); by 0.03 eV on average and 0.10 at most with a thicker slab (9 holes, in PBEsol); by 0.01 eV on average and 0.08 at most with a finer k-mesh (15 holes, in PBEsol); by 0.03 eV on average and 0.13 at most with a cutoff of 600 eV and exact projectors (9 holes, in r²SCAN). No shift of a surface species from a free molecule was checked against measurements, and such a one also has the error of the face's vacuum level. The lines are for this coverage, and include the field of the species in the other cells. In three PBEsol tests outside metals, a quarter of the coverage moved a line by 0.14 to 0.37 eV, or 14 to 27% of the species' change to the vacuum level. A line also depends on its structure: bonds 0.02 Å shorter moved one molecule's Hf 4f by 0.22 eV.", "substrate": {"about": "Its own lines are of a hole on one atom near the clean slab's middle, which is only 6 Å under its outermost atoms, moved by their initial-state shifts to the mean of that element's atoms there.", "binding_energy_eV": {"Si 2p3/2": {"r²SCAN": 104.93, "HSE06": 105.07, "PBEsol": 105.01}}, "standard_deviation_of_those_atoms'_levels_in_r²SCAN_eV": {"Si": 0.14}, "electronic_permittivity_in_the_slab's_middle_in_r²SCAN": 11.4, "change_of_the_vacuum_level_from_the_clean_face's_in_r²SCAN_eV": 0.09}, "lines": [{"line": "F 1s", "atom": "F1", "which_is": "F, bonded to Si of the surface", "atoms_like_it_with_itself": 2, "bond_lengths_ang": {"surface Si": [1.58]}, "height_over_the_clean_face's_outermost_heavy_atom_ang": 0.0, "binding_energy_eV": {"r²SCAN": 691.83, "HSE06": 691.75, "PBEsol": 691.7}, "shifts": [{"from": "free NF3's F bonded to N", "eV": {"r²SCAN": -2.97, "HSE06": -3.1, "PBEsol": -3.08}, "initial-state_part_in_r²SCAN_eV": -1.34, "final-state_part_in_r²SCAN_eV": -1.63}], "in_r²SCAN": {"bader_charge_without_and_with_the_hole_e": [-0.84, -0.04], "species'_gain_of_bader_electrons_with_the_hole": 0.24, "range_of_the_like_atoms'_initial-state_shifts_from_this_one_eV": [0.0, 0.07], "correction_for_the_hole's_images_already_included_eV": 2.8}}, {"line": "F 1s", "atom": "F2", "which_is": "F, bonded to Si of the surface", "atoms_like_it_with_itself": 1, "bond_lengths_ang": {"surface Si": [1.65]}, "height_over_the_clean_face's_outermost_heavy_atom_ang": -2.5, "binding_energy_eV": {"r²SCAN": 691.37, "HSE06": 691.33, "PBEsol": 691.21}, "shifts": [{"from": "free NF3's F bonded to N", "eV": {"r²SCAN": -3.43, "HSE06": -3.52, "PBEsol": -3.57}, "initial-state_part_in_r²SCAN_eV": -0.8, "final-state_part_in_r²SCAN_eV": -2.63}], "in_r²SCAN": {"bader_charge_without_and_with_the_hole_e": [-0.88, -0.1], "species'_gain_of_bader_electrons_with_the_hole": 0.2, "correction_for_the_hole's_images_already_included_eV": 2.46}}, {"line": "N 1s", "atom": "N3", "which_is": "N, bonded to 2 Si of the surface", "atoms_like_it_with_itself": 1, "bond_lengths_ang": {"surface Si": [1.61, 1.67]}, "height_over_the_clean_face's_outermost_heavy_atom_ang": -2.0, "binding_energy_eV": {"r²SCAN": 401.29, "HSE06": 401.3, "PBEsol": 401.43}, "shifts": [{"from": "free NF3's N bonded to 3 F", "eV": {"r²SCAN": -12.92, "HSE06": -13.22, "PBEsol": -12.7}, "initial-state_part_in_r²SCAN_eV": -8.3, "final-state_part_in_r²SCAN_eV": -4.62}], "in_r²SCAN": {"bader_charge_without_and_with_the_hole_e": [-2.04, -1.62], "species'_gain_of_bader_electrons_with_the_hole": 0.58, "correction_for_the_hole's_images_already_included_eV": 2.46}}, {"line": "Si 2p3/2", "atom": "Si4", "which_is": "surface Si bonded to Cl and Si, and to 2 F of the species", "atoms_like_it_with_itself": 1, "bond_lengths_ang": {"Cl": [2.02], "Si": [2.36], "species F": [1.58, 1.58]}, "height_over_the_clean_face's_outermost_heavy_atom_ang": 0.0, "binding_energy_eV": {"r²SCAN": 108.19, "HSE06": 108.29, "PBEsol": 107.95}, "shifts": [{"from": "the substrate's own line", "eV": {"r²SCAN": 3.26, "HSE06": 3.22, "PBEsol": 2.94}, "initial-state_part_in_r²SCAN_eV": 1.71, "final-state_part_in_r²SCAN_eV": 1.55}], "in_r²SCAN": {"bader_charge_without_and_with_the_hole_e": [2.28, 1.97], "correction_for_the_hole's_images_already_included_eV": 2.78}}, {"line": "Si 2p3/2", "atom": "Si5", "which_is": "surface Si bonded to 2 Si, and to N of the species", "atoms_like_it_with_itself": 1, "bond_lengths_ang": {"Si": [2.3, 2.34], "species N": [1.61]}, "height_over_the_clean_face's_outermost_heavy_atom_ang": -3.4, "binding_energy_eV": {"r²SCAN": 105.46, "HSE06": 105.67, "PBEsol": 105.45}, "shifts": [{"from": "the substrate's own line", "eV": {"r²SCAN": 0.53, "HSE06": 0.6, "PBEsol": 0.44}, "initial-state_part_in_r²SCAN_eV": 0.22, "final-state_part_in_r²SCAN_eV": 0.31}], "in_r²SCAN": {"bader_charge_without_and_with_the_hole_e": [1.11, 0.32], "correction_for_the_hole's_images_already_included_eV": 2.42}}, {"line": "Si 2p3/2", "atom": "Si6", "which_is": "surface Si bonded to 3 Si, and to F of the species", "atoms_like_it_with_itself": 1, "bond_lengths_ang": {"Si": [2.34, 2.36, 2.36], "species F": [1.65]}, "height_over_the_clean_face's_outermost_heavy_atom_ang": -3.2, "binding_energy_eV": {"r²SCAN": 106.11, "HSE06": 106.26, "PBEsol": 106.06}, "shifts": [{"from": "the substrate's own line", "eV": {"r²SCAN": 1.19, "HSE06": 1.19, "PBEsol": 1.05}, "initial-state_part_in_r²SCAN_eV": 0.86, "final-state_part_in_r²SCAN_eV": 0.33}], "in_r²SCAN": {"bader_charge_without_and_with_the_hole_e": [0.7, -0.37], "correction_for_the_hole's_images_already_included_eV": 2.42}}, {"line": "Si 2p3/2", "atom": "Si7", "which_is": "surface Si bonded to Cl and 2 Si, and to N of the species", "atoms_like_it_with_itself": 1, "bond_lengths_ang": {"Cl": [2.05], "Si": [2.37, 2.43], "species N": [1.67]}, "height_over_the_clean_face's_outermost_heavy_atom_ang": -1.5, "binding_energy_eV": {"r²SCAN": 105.77, "HSE06": 105.88, "PBEsol": 105.74}, "shifts": [{"from": "the substrate's own line", "eV": {"r²SCAN": 0.84, "HSE06": 0.81, "PBEsol": 0.73}, "initial-state_part_in_r²SCAN_eV": 0.32, "final-state_part_in_r²SCAN_eV": 0.52}], "in_r²SCAN": {"bader_charge_without_and_with_the_hole_e": [1.84, 0.81], "correction_for_the_hole's_images_already_included_eV": 2.51}}], "agreement_of_the_functionals": {"shifts_whose_sign_they_agree_on": 7, "shifts_whose_sign_they_disagree_on": 0, "their_mean_span": "0.22 eV, or 6% of the shifts' mean size"}, "clean_face's_top_atoms'_binding_energies_in_r²SCAN_eV": ["Si bonded to Cl and 3 Si, 1.9 Å deep: 105.80", "Si bonded to 4 Si, 3.2 Å deep: 104.85"], "structure": {"about": "In Å, with z along the outward normal. The atoms with lines are numbered, and the rest of the species and the slab's nearest atoms follow.", "cell_ang": [[10.872, 0.0, 0.0], [0.0, 10.872, 0.0], [0.0, 0.0, 23.0]], "atoms": ["F1 0.00 0.00 0.00", "F2 0.42 2.13 -2.43", "N3 -2.14 0.02 -2.00", "Si4 1.55 0.32 0.05", "Si5 -1.42 0.53 -3.34", "Si6 1.44 3.20 -3.17", "Si7 -2.32 -1.55 -1.48", "F 1.69 1.89 -0.02", "Cl 2.26 -0.30 1.83", "Cl -2.81 -1.68 0.51", "Si -2.71 2.03 -4.51", "Si 0.09 -0.79 -4.54", "Si 2.77 1.88 -4.59", "Si 0.06 4.66 -4.40", "Si 2.66 -0.72 -1.75", "Si 3.20 4.05 -1.85", "Si -4.02 -2.38 -2.91", "Si -0.46 -3.09 -1.79", "Cl 2.76 4.69 0.05", "Cl 3.98 -1.95 -0.73", "Si -4.03 0.51 -5.75"]}, "run_times": ["the ground state of a slab in VASP, in PBEsol and then r²SCAN, with its answer to a field (84 atoms): 481 s on 16 vCPUs (AMD EPYC).", "the ground state of a slab in VASP, in PBEsol and then r²SCAN and then HSE06 (84 atoms): 487 s on 16 vCPUs (AMD EPYC).", "a core hole of a slab in VASP, in PBEsol and then r²SCAN, 7 runs (84 atoms): 223 to 383 s each on 16 vCPUs (AMD EPYC, Intel Xeon).", "a core hole of a slab in VASP, in PBEsol and then r²SCAN and then HSE06, 7 runs (84 atoms): 413 to 761 s each on 16 vCPUs (AMD EPYC)."]}